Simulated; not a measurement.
{"formula": "AgIrS2", "space_group": "P6_3/mmc", "property": "spin–orbit splittings at the band edges", "method": {"name": "r²SCAN with spin–orbit coupling", "program": "dft", "known_error": "In our tests on 11 semiconductors with no atom heavier than tellurium, r²SCAN's split-off energies were typically 5% under the measured ones (in Carrier and Wei, arXiv:cond-mat/0403409), while its gaps are usually too narrow, and its spin splittings have had only one test against measurement (Sakano et al., arXiv:1205.3005)."}, "notes": ["The bands, and so the gap, were made self-consistent with spin–orbit coupling, with no atom moved.", "The crystal has an inversion, which with time reversal keeps every level twofold, so no band's spins are split.", "Coordinates of k are in the reciprocal axes of the conventional cell.", "The remaining notes are on the crystal's structure and ground state.", "r²SCAN puts Cu's and Ag's filled d levels too high, so such a compound's gap is typically 0.6 to 1.1 eV too narrow, and can close."], "structure": {"cell": {"a": 3.57, "c": 14.207}, "sites": [["Ag", "2c", "1/3", "2/3", 0.25], ["Ir", "2a", 0, 0, 0], ["S", "4f", "1/3", "2/3", 0.0825]], "relaxed_in": "r²SCAN", "starting_structure": "a calculated one from the Alexandria database"}, "values": {"r²SCAN_gap_without_the_coupling_eV": 1.07, "r²SCAN_gap_with_the_coupling_eV": 1.09, "valence_top_at": "near k = (0.19, 0, 0)", "conduction_bottom_at": "near k = (0.31, 0, 0)", "valence_spin_splitting_meV": 0, "valence_spin_splitting_coefficient_α_eV_Å": 0, "conduction_spin_splitting_meV": 0, "conduction_spin_splitting_coefficient_α_eV_Å": 0}, "ground_state": {"method": "r²SCAN", "program": "dft", "energy_above_hull_meV_per_atom": 0, "magnetic_order": "none"}, "notes_on_the_results": {"notes": ["Without the coupling, neither edge is a threefold level that lies clear of the other bands, so no split-off energy is given."]}, "run_times": {"this_property": ["r²SCAN+SOC single point with band energies (8 atoms, 98 k-points, with a search for the band edges over many further k-points): 6 s on 16 vCPUs (AMD EPYC)."]}}